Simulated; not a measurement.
{"step": "SiCl4* → SiCl3* + Cl*", "covered_by": "F*, 12 in the cell, or 12.3 a nm²", "face": "CsCl-type RuSi(110)", "about": "Part of a network of reactions for the thermal atomic layer deposition of RuSi on itself. The slab was cut from the crystal at rev-vdW-DF2's lattice (a = 2.931 Å), and is 6.3 Å thick, with its lowest 50% of atoms held and Ru and Si outermost. In rev-vdW-DF2 it had the lowest surface energy of 8 endings of 5 low-index faces that aren't polar, each in its smallest cell, at chemical potentials midway between those of the film's equilibria with its two neighbouring solids. In rev-vdW-DF2's tests of this slab with Cl, CO and an adatom, a finer k-mesh than the energies' moved an energy of adsorption by up to 0.03 eV (1.5%), a wider cell (where the site was the same) by 0.02 eV (1.1%), and more held layers by 0.04 eV (2.2%), where the percentages are of those energies' mean size. The film is taken to be this form of the crystal, though it may grow in another, or be amorphous.", "method": "Plane-wave PAW DFT in our DFT code. rev-vdW-DF2 made the structures and vibrations, from starts that learned potentials proposed, and r²SCAN+rVV10, optB88-vdW and RPBE are single points on those structures. optB88-vdW is close kin to rev-vdW-DF2, so their agreement shows little. RPBE has no dispersion, so it binds large fragments too weakly, to the slab and to each other. A star marks what is adsorbed. Energies are electronic, with no zero-point energy unless they say so. PET-MAD ran with D3 dispersion. The slab is Ru32Si32, with its lowest 32 atoms held, in a cell of 0.97 nm² by 25 Å, with a dipole correction. Its k-mesh is 2×2 shifted for structures and 3×3 for energies, which are extrapolated from a Gaussian smearing of 0.2 eV. Each energy had a search for lower electronic states. rev-vdW-DF2's also tested for a magnet, and the other methods have spin only where it found one. In a bond or a structure the slab's atoms are marked (s) and the layer's (l), and z is from the slab's highest atom under the layer alone. Atoms count as bonded within 1.22 times the sum of their covalent radii plus 0.1 Å, and hollows of different stacking aren't told apart. Wavenumbers are with the slab held still, so by the reduced mass the stretch of a bond to one of its atoms is too low, by up to about half where that atom is much the lighter. The layer is held still too, so the stretch of a heavy atom's bond to one of its light atoms can be several times too low. The layer's copies are spectators, and whatever the equation names is added to them. Every structure has that same count, which stay whole on the slab but are arranged anew, and its energy is taken against the layer alone, as its own search arranged it, which needn't be the lowest way. What is added can squeeze the spectators into the rest of a small cell, which can cost more than on a wide face at this coverage. Only a metal atom that is added, bare or in a complex, may bond to spectators, and not if one of its ligands is their like. Any other bond to one counts as another species, and so as another step. Whether such a layer would form, or last at a process's temperature, isn't tested here. Each reactant and product is at its lowest found, in a cell of its own with the whole layer. But SiCl4* was sought by landing the free molecule, so a lower form may lie behind a barrier. A path may pass through such a form, and the values still count from the given one.", "the_layer_alone_in_rev-vdW-DF2": {"copies_by_their_bonds": {"F to 1 Si": 10, "F to 1 Ru and 1 Si": 2}, "it_rebuilds_the_face": "It moves atoms of the slab by up to about 1.7 Å."}, "search": "The learned potential PET-MAD began 36 scans and 80 guesses with the bonds half made, tried tops in 144 further arrangements of the spectators, and refined the lowest. DFT tried 2 of its lowest paths, and a lower one may exist. Moves between sites, of the spectators too, are taken to be faster than the step.", "known_errors": ["Against 15 barriers of small molecules on Ru, Rh, Ir and NiAl, derived from measurements (three are those of functionals that match molecular beams, one of them RPBE), the mean absolute error was 0.41 eV (46% of the mean size) in rev-vdW-DF2, 0.50 (55%) in r²SCAN+rVV10, 0.35 (39%) in optB88-vdW and 0.16 (18%) in RPBE. On average rev-vdW-DF2 put the 7 from the gas 0.56 eV (77%) too low, the 5 splittings on the surface 0.29 eV (31%) too low and the 3 recombinations 0.28 eV (22%) too high. In rev-vdW-DF2, 29 differences between them of over 0.2 eV (0.87 on average) were 58% off, and 86% had the right sign. So rev-vdW-DF2 missed our pass mark (0.2 eV and 25%, with differences under 50% off and 85% right in sign). RPBE met it. Trends between faces are barely tested. No measured case had a halogen, a precursor or a large ligand, or was on Mo or a silicide.", "That check is of clean faces. Among spectators only two values were checked, water's binding among O on Ru and CO's barrier to burning among O on Rh (with 0.44 of a layer, against the measured 0.5), and the mean absolute error was 0.18 eV (20% of the mean size) in rev-vdW-DF2, 0.33 (37%) in r²SCAN+rVV10, 0.18 (21%) in optB88-vdW and 0.27 (30%) in RPBE. These are too few for a pass.", "A lower arrangement may exist. A fragment that is no step's reactant has seldom had such a start.", "Of 161 random states and tops on covered faces, a search twice as long from another seed found one lower by over 0.1 eV for 29 (18%), by 1.12 eV at most, and only a higher one for 25. It found one for 1 of the 2 that had none.", "In 14 random cases with no spin in the narrower cells, VASP's r²SCAN+rVV10 gave the saddles' heights over their two ends within 0.008 eV of this program's on average (1.0% of their mean size), and 0.04 eV at worst."], "outcome": "On the lowest proposed path DFT couldn't converge this step's saddle, so the barrier is only an estimate, which may be too high or too low. The top is no stationary point: DFT relaxed it with its reacting coordinates held where PET-MAD's path was highest, and with springs on any other bond within the adsorbate that was about to part. ", "top_above_the_reactants_eV": {"clean": {"rev-vdW-DF2": 0.64, "r²SCAN+rVV10": 0.72, "optB88-vdW": 0.72, "RPBE": 1.11}}, "top_above_the_free_molecule_eV": {"clean": {"rev-vdW-DF2": 0.22, "r²SCAN+rVV10": 0.19, "optB88-vdW": 0.21, "RPBE": 1.51}}, "top_above_the_products_eV": {"clean": {"rev-vdW-DF2": 1.71, "r²SCAN+rVV10": 1.73, "optB88-vdW": 1.69, "RPBE": 1.72}}, "reaction_energy_eV": {"covered": {"r²SCAN+rVV10": 0.58, "optB88-vdW": 0.84, "RPBE": 2.26, "signs": "agree"}, "clean": {"rev-vdW-DF2": -1.08, "r²SCAN+rVV10": -1.01, "optB88-vdW": -0.97, "RPBE": -0.61}}, "in_rev-vdW-DF2": {"apart": {"SiCl4*": "it lies clear of the slab", "Cl*": "Cl to 2 Ru and 1 Si", "SiCl3*": "Cl to 1 Ru; Si to 1 Ru"}, "at_the_top": {"bonds_to_the_slab_Å": {"Cl1–Ru(s)": [2.54], "Si2–Ru(s)": [2.69], "Cl4–Ru(s)": [2.51], "Cl4–Si(s)": [2.6]}, "own_bonds_Å": {"Cl1–Si2": 2.12, "Si2–Cl3": 2.05, "Si2–Cl4": 2.54, "Si2–Cl5": 2.06}, "bader_charge_e": -0.12, "bader_charges_e": {"Cl1": -0.56, "Si2": 2.21, "Cl3": -0.66, "Cl4": -0.46, "Cl5": -0.66}, "work_function_eV": {"the_layer_alone": 6.84, "with_it": 6.32}, "wavenumbers_cm-1": "84i 78 97 115 127 138 170 192 194 222 232 247 419 501 552", "to_the_nearest_spectators_Å": ["Cl4–F(l) 2.60", "Cl1–F(l) 2.72", "Cl4–F(l) 2.74"]}}, "notes": ["On the clean face, the reactants are still whole on both sides of the saddle, so it only changes how they're bound. ", "The two faces' tops are bound in unlike ways, so their difference includes a change of path.", "In RPBE the reactant lies above the free molecule at this structure, so barriers and rates from that state mean little there."], "doubts": ["Some of these results are doubtful; see the notes after them."], "notes_on_the_results": {"doubts": ["SiCl4*, with the layer, moves an atom of the slab by about 2.18 Å, so it doesn't simply lie on the face as that was cut.", "In rev-vdW-DF2 3 of 5 starts of SiCl4* didn't stay as they were. The lowest of those moved an atom of the surface by 2.4 Å, 0.38 eV below the given state, which may be short-lived.", "Cl*, with the layer, moves an atom of the slab by about 2.26 Å, so it doesn't simply lie on the face as that was cut.", "SiCl3*, with the layer, moves an atom of the slab by about 2.28 Å, so it doesn't simply lie on the face as that was cut.", "The top, with the layer, moves an atom of the slab by about 2.2 Å, so it doesn't simply lie on the face as that was cut."]}, "run_times": ["a search for a fragment's layers with the learned potential PET-MAD (84 atoms): 1,757 s on 16 vCPUs (AMD EPYC).", "anneals by molecular dynamics, and relaxations with a learned potential, and not DFT (76 atoms): 115 s on one shared H100.", "relaxations with a learned potential, and not DFT (76 atoms): 3 s on one shared H100.", "rev-vdW-DF2 relaxation of a slab in our DFT code, 5 runs (76 atoms): 64 to 122 s each on 16 vCPUs (AMD EPYC).", "rev-vdW-DF2 single point on a slab in our DFT code, with a search for lower electronic states, 6 runs (76 to 81 atoms): 28 to 651 s each on 16 vCPUs (AMD EPYC, Intel Xeon).", "a search for a fragment's poses with the learned potential PET-MAD (69 atoms): 514 s on 16 vCPUs (AMD EPYC).", "a search for a step's saddles with the learned potential PET-MAD, 2 runs (69 to 81 atoms): 1,446 to 2,578 s each on 16 vCPUs (AMD EPYC).", "a search for a fragment's poses among spectators with the learned potential PET-MAD (81 atoms): 583 s on 16 vCPUs (AMD EPYC).", "rev-vdW-DF2 search for a saddle and its ends in our DFT code, with the learned potential PET-MAD choosing the steps (81 atoms): 2,982 s on 16 vCPUs (AMD EPYC).", "r²SCAN+rVV10 single point on a slab in our DFT code, with a search for lower electronic states, 3 runs (76 to 81 atoms): 107 to 141 s each on 16 vCPUs (AMD EPYC).", "optB88-vdW single point on a slab in our DFT code, with a search for lower electronic states, 3 runs (76 to 81 atoms): 30 to 61 s each on 16 vCPUs (AMD EPYC, Intel Xeon).", "RPBE single point on a slab in our DFT code, with a search for lower electronic states, 3 runs (76 to 81 atoms): 21 to 49 s each on 16 vCPUs (AMD EPYC, Intel Xeon).", "rev-vdW-DF2 force constants of an adsorbate by finite differences in our DFT code (81 atoms): 544 s on 16 vCPUs (Intel Xeon)."]}